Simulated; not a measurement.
{"formula": "IrIn2", "space_group": "Fddd", "property": "electron–phonon coupling and superconductivity", "method": {"name": "An attempt at harmonic phonons and their coupling to the electrons by linear response in r²SCAN, without spin–orbit coupling", "program": "dft", "known_error": "In our tests, several metals that have been made had an imaginary phonon in PBEsol, and of the 48 that didn't, three had one in r²SCAN."}, "notes": ["The remaining notes are on the crystal's structure and ground state.", "A real form can lie above another if it is made at high pressure or temperature. DFT can also misrank two forms, as r²SCAN puts rutile above anatase, and hcp Co above bcc."], "values": {"electron_phonon_coupling_lambda": null, "superconducting_temperature_K": null}, "structure": {"origin_choice": 2, "cell": {"a": 5.361, "b": 9.902, "c": 18.062}, "sites": [["Ir", "16g", 0.125, 0.125, 0.2563], ["In", "16f", 0.125, 0.2793, 0.125], ["In", "16g", 0.125, 0.125, 0.5389]], "relaxed_in": "r²SCAN", "starting_structure": "a calculated one from the Materials Project"}, "ground_state": {"method": "r²SCAN", "program": "dft", "energy_above_hull_meV_per_atom": 29, "magnetic_order": "none"}, "notes_on_the_results": {"notes": ["No value is given. In r²SCAN it has an imaginary harmonic phonon, of 2.8i meV at Γ. The crystal may distort, or be held by its atoms' own motion, or the functional may be wrong. A mode this small can also come from too few k-points. In that phonon, In has 59% of the atoms' mean square displacement and Ir 41%. That displacement is 76% along a and 15% along b. Of the mean square motion between In and its nearest neighbours (Ir), 8% is along the bonds and the rest across them. Spin–orbit coupling is left out, which may matter with Ir.", "The remaining notes are on the crystal's structure and ground state.", "The crystal lies 29 meV per atom above another structure of this formula, one from Alexandria in space group Fm-3m."]}, "run_times": {"this_property": ["r²SCAN single point, 2 runs (12 atoms): 9 s (48 k-points) and 28 s (384 k-points) on 4 vCPUs (Intel Xeon 6975P-C).", "r²SCAN relaxation (12 atoms, 160 k-points, 4 steps): 53 s on 4 vCPUs (Intel Xeon Platinum 8124M).", "r²SCAN DFPT electron–phonon coupling with its ground state, Boltzmann resistivity and Eliashberg equations, stopped early after an imaginary phonon (12 atoms, 243 k-points, 9-point q-mesh): 4.9 min on 60 vCPUs (AMD EPYC).", "Together these used 5.0 vCPU-hours."]}}